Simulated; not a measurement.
{"formula": "Ru2Si3", "space_group": "P-4c2", "property": "lattice thermal conductivity", "of": {"temperature_K": 600}, "method": {"name": "the phonons' Boltzmann equation with three-phonon, four-phonon and isotope scattering, and wave-like tunnelling between branches, on forces from r²SCAN", "program": "The DFT code, phono3py 4.13 and FourPhonon 1.3, with our own scripts for the force constants", "known_error": "In our tests near 300 K, some in PBEsol, crystals that were too anharmonic for this method or had imaginary modes came out at 0.3 to 4 times the measured value."}, "notes": ["An element's sites are numbered in the order in which the structure lists them.", "Wavevectors q are in the reciprocal axes of the conventional cell.", "The remaining notes are on the crystal's structure and ground state.", "A real form can lie above another if it is made at high pressure or temperature. DFT can also misrank two forms, as r²SCAN puts rutile above anatase, and hcp Co above bcc.", "In an intermetallic compound, boride, carbide or silicide of a transition metal, the gap in r²SCAN can be too wide as well as too narrow."], "caution": "Some of these results are doubtful; see the notes after them.", "structure": {"cell": {"a": 5.568, "c": 8.861}, "sites": [["Ru", "2a", 0, 0, 0.25], ["Ru", "2d", 0.5, 0.5, 0], ["Ru", "4i", 0, 0.5, 0.1275], ["Si", "4e", 0.3286, 0.3286, 0.25], ["Si", "8j", 0.1443, 0.2963, 0.907]], "relaxed_in": "r²SCAN", "starting_structure": "a calculated one from the Materials Project"}, "values": {"conductivity_W_per_m_K": null}, "ground_state": {"method": "r²SCAN", "program": "dft", "energy_above_hull_meV_per_atom": 27, "magnetic_order": "none"}, "notes_on_the_results": {"notes": ["The conductivity isn't settled, since at 600 K the calculated widths of its phonons are on average 26.7% of their frequencies, counting none as over 100%, and we trust this perturbation theory only up to 8%. The fitted force constants give no imaginary phonon.", "The solution itself came to 0.80 W/(m K), as a mean over directions. That and the figures below may be far off, and count as no values. In our tests, crystals that were too anharmonic mostly came out at 0.4 to 0.9 times their measured conductivities, but CuI at 4 times. The force constants were fitted to the forces in 70 randomly displaced supercells, with Born charges found by perturbation theory with r²SCAN.", "By direction, the solution came to 0.83 W/(m K) in the plane of a and b, and 0.74 along c.", "The heat capacity is 2.89 MJ/(m³ K). In displacements as large as classical thermal motion's, the cubic forces are 17% of the harmonic ones. The strongest bonds set that figure, which says little of a loosely held atom. Over all the modes, most of which carry little heat, the phonons' widths are on average 26.7% of their frequencies. Four-phonon collisions make 25% of the scattering of those that carry the heat.", "Half of the heat is carried by phonons below 207 cm⁻¹, and nine tenths below 476, in a spectrum that reaches 526 and whose widest gap runs from 387 to 443. Half is carried by free paths of over 0.33 nm, in modes that hold 7.5% of the heat capacity. Half is carried by phonons that are faster than 1.5 km/s, and half by those that live longer than 0.27 ps. These medians follow whichever modes still carry the heat, so more scattering can raise them.", "By frequency, in steps of 50 cm⁻¹ from zero, the shares of the heat are 14, 9, 10, 16, 18, 10, 8, 4, 0 and 9%, with 3% above 500. By branch, counted from the lowest at each wavevector, the first 6 carry 7, 4, 9, 1, 3 and 2%, and the other 54 together 74%.", "These are the 8 modes with the largest shares of the heat on this mesh of 405 wavevectors, each with its number of equivalent wavevectors, its frequency, speed and lifetime, and their joint share: branch 3 at q = (1/9, 0, 0), ×4, 48 cm⁻¹, 7.0 km/s, 0.62 ps, 4.4%; branch 1 at q = (1/9, 0, 0), ×4, 27 cm⁻¹, 4.0 km/s, 1.8 ps, 4.1%; branch 3 at q = (0, 0, 1/5), ×2, 52 cm⁻¹, 6.6 km/s, 0.99 ps, 3.7%; branch 1 at q = (1/9, 0, 1/5), ×8, 39 cm⁻¹, 3.6 km/s, 0.42 ps, 1.5%; branch 17 at q = (4/9, 1/9, 0), ×8, 186 cm⁻¹, 3.7 km/s, 0.59 ps, 1.5%; branch 17 at q = (4/9, 1/9, 1/5), ×16, 190 cm⁻¹, 3.8 km/s, 0.28 ps, 1.4%; branch 17 at q = (4/9, 0, 1/5), ×8, 186 cm⁻¹, 4.2 km/s, 0.45 ps, 1.4%; branch 5 at q = (1/9, 1/9, 0), ×4, 69 cm⁻¹, 6.5 km/s, 0.26 ps, 1.4%. The modes nearest Γ also stand for the longer waves that the mesh misses, so their shares, and those of the lowest frequencies, depend on the mesh. The four-phonon rates are sampled at random, so the lifetime and share of a mode that is scattered mostly that way can be far off.", "It would be 11% higher without four-phonon scattering, the same with one isotope of each element, and the same by relaxation times. Tunnelling between modes gives 78% of it, or 0.62 W/(m K), which is left out of the shares of the heat above. In grains of 100 nm, whose walls scatter every phonon, it is 0.80 W/(m K), or 100% as much. That includes 0.62 W/(m K) of tunnelling, which was calculated again with the walls' scattering added to the modes' widths. Of the heat in those grains, tunnelling aside, half is carried below 208 cm⁻¹ and nine tenths below 476, and the lowest three branches carry 19%. With tunnelling, the conductivity within such a grain is 0.83 W/(m K) along a, 0.83 along b and 0.74 along c. Tunnelling isn't calculated again for the mean values without four-phonon scattering and with one isotope of each element, but is held at 0.62 W/(m K).", "By the fitted force constants, the lowest optical mode at Γ is 64 cm⁻¹, with 93% of its kinetic energy on Si (83% on Si2); and the lowest mode of the waves that double the cell, at M, is 1 cm⁻¹, with 96% of its kinetic energy on Si (93% on Si2). Under 40 cm⁻¹ the fit can be off by tens of cm⁻¹, and can hide a weak instability. A mode can be low because its atoms are heavy, so these shares needn't show which atom is held most loosely.", "At 600 K its phonons are strongly damped. Heat then also shifts their frequencies, which is left out, and can change the value by a third or more.", "In its harmonic spectrum, by frozen waves, a mode at Γ or on the zone's boundary is too soft, beside the calculation's noise, to be sure of its frequency or that it's real.", "The remaining notes are on the crystal's structure and ground state.", "The crystal lies 27 meV per atom above another structure of this formula, one from the Materials Project in space group Pbcn."]}, "run_times": {"this_property": ["Drawing of randomly displaced supercells: 3 s on 4 vCPUs (AMD EPYC).", "r²SCAN single point, 54 runs: from 13 s (60 atoms, 6 k-points) to 3.0 min (100 atoms, 12 k-points) on 4 vCPUs, summing to 55 min.", "r²SCAN single point, 12 runs: from 7 s (60 atoms, 12 k-points) to 51 s (80 atoms, 6 k-points) on 16 vCPUs, summing to 3.5 min.", "r²SCAN single point, 8 runs: from 3 s to 3 s (both of those: 100 atoms, 2×2×2 k-mesh) on one H100 GPU, summing to 26 s.", "r²SCAN DFPT permittivity and Born charges with their ground state (20 atoms, 150 k-points, further k-points of its own for the field's response): 53 s on 16 vCPUs (AMD EPYC).", "phono3py and FourPhonon, phonon Boltzmann transport with three-phonon scattering and randomly sampled four-phonon processes, after a fit of force constants to given forces (20 atoms, 405 three-phonon q-points): 4.0 min on 16 vCPUs (AMD EPYC).", "Together these used 5.9 vCPU-hours and 26 s of an H100."]}}